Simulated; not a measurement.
{"formula": "MnCoZn4", "space_group": "C2/m", "property": "altermagnetism and spin splitting", "method": {"name": "r²SCAN", "program": "dft", "known_error": "Its classing of a given order agreed with a second analysis for all 137 antiferromagnets in our tests, so it is as sure as the calculated order and structure."}, "notes": ["These values belong to the calculated collinear order, which may well not be the real one, and another order would have others.", "In the calculated order, spins are parallel out to 2.62 Å, and opposed in half of the Co–Mn pairs at 4.19 Å and in all of the Co–Co pairs at 4.19 Å. The real crystal's pattern can be another.", "The remaining notes are on the crystal's structure and ground state.", "r²SCAN puts the magnetic metals Cr, Fe and Co too low in energy beside many of their compounds, so one that has been made can seem unstable, most of all where that element is among its competing phases.", "r²SCAN can give a metal moments that are too large, or that the real one lacks, and can choose the wrong order."], "caution": "The crystal's structure or ground state is in some doubt; see the notes after the results.", "values": {"is_altermagnet": false, "largest_spin_moment_within_a_sphere_μB": 3.75}, "structure": {"cell": {"a": 8.955, "b": 4.192, "c": 5.246, "beta": 125.93}, "sites": [["Mn", "2a", 0, 0, 0], ["Co", "2c", 0, 0, 0.5], ["Zn", "4i", 0.3305, 0, 0.0609], ["Zn", "4i", 0.3361, 0, 0.5626]], "relaxed_in": "r²SCAN", "starting_structure": "a calculated one from the Alexandria database"}, "ground_state": {"method": "r²SCAN", "program": "dft", "energy_above_hull_meV_per_atom": 51, "magnetic_order": "antiferromagnetic"}, "notes_on_the_results": {"notes": ["It isn't an altermagnet, since a translation takes one spin's atoms to the other's, which makes the two spins' bands the same at every k-point. None of the orders that were searched is one.", "The remaining notes are on the crystal's structure and ground state.", "In its magnetic order, a distortion strains the crystal by up to 0.7%, which is averaged out in the structure that is given."]}}